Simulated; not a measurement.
{"formula": "Ba2In2Se5", "space_group": "Pbca", "property": "relaxed structure and ground state", "method": {"name": "BLYP", "program": "dft", "in_general": "The crystal is relaxed with density functional theory in a plane-wave PAW code, using BLYP, a GGA functional, with spin. DFT starts from a learned potential's guess (PET-MAD or PET-OMat) where that lies near the starting structure, and from the starting structure too where the guess goes far. A few collinear magnetic orders are tried wherever a moment survives, and the relaxation keeps the starting symmetry unless such an order lowers it. All this is at 0 K, for perfectly ordered crystals, without zero-point energy, spin–orbit coupling, a Hubbard U or long-range dispersion forces."}, "values": {"volume_Å3_per_atom": 34.94, "density_g_per_cm3": 4.75, "formation_energy_eV_per_atom": -1.321, "band_gap_eV": 1.26, "least_direct_gap_eV": 1.26, "magnetic_order": "none"}, "structure": {"cell": {"a": 12.836, "b": 14.231, "c": 13.772}, "sites": [["Ba", "8c", -0.003, 0.1988, 0.021], ["Ba", "8c", 0.2536, 0.6886, 0.75], ["In", "8c", 0.0558, 0.5502, 0.2061], ["In", "8c", 0.2251, 0.031, 0.4678], ["Se", "8c", 0.0074, 0.7267, 0.2276], ["Se", "8c", 0.0741, 0.5675, 0.8844], ["Se", "8c", 0.0918, 0.0234, 0.8853], ["Se", "8c", 0.2474, 0.0351, 0.1465], ["Se", "8c", 0.2366, 0.2137, 0.4908]], "relaxed_in": "BLYP", "starting_structure": "a measured one from the Crystallography Open Database", "before_relaxation": {"space_group": "Pbca", "cell": {"a": 12.225, "b": 13.657, "c": 13.182}, "sites": [["Ba", "8c", 0.0049, 0.1926, 0.0299], ["Ba", "8c", 0.2496, 0.6904, 0.744], ["In", "8c", 0.0602, 0.5511, 0.1957], ["In", "8c", 0.2281, 0.0267, 0.4651], ["Se", "8c", 0.0022, 0.7264, 0.2174], ["Se", "8c", 0.0675, 0.5734, 0.8928], ["Se", "8c", 0.0906, 0.0261, 0.876], ["Se", "8c", 0.2334, 0.0431, 0.1449], ["Se", "8c", 0.2403, 0.2113, 0.4874]]}}, "measured": ["Measured at an unlisted temperature: a = 12.225 Å, b = 13.657 Å and c = 13.182 Å (Eisenmann and Hofmann, Zeitschrift für anorganische und allgemeine Chemie 580, 151, 1990; COD 1539701). The relaxed volume is 14.3% larger. In the measured cell, the relaxed fractional coordinates put every atom within 0.21 Å of its measured place."], "notes_on_the_results": {"notes": ["Relaxed Ba₂In₂Se₅: space group Pbca, 72 atoms in the primitive cell, 34.94 Å³ per atom, 4.75 g/cm³", "Neighbours: Ba1 has 7 Se at 3.34 to 3.69 Å [1 more Se at 4.33 Å]. Ba2 has 8 Se (7 at 3.40 to 3.60 and 1 at 4.18 Å) [1 more Se at 4.83 Å]. In1 and In2 have 4 Se at 2.60 to 2.72 Å [InSe₄ tetrahedron, angles 95 to 128°]. Se1 and Se5 have 1 In at 2.60 to 2.62 Å and 4 Ba at 3.34 to 3.60 Å. Se2 has 2 In at 2.65 and 2.67 Å (109° apart) and 2 Ba at 3.42 and 3.69 Å. Se3 has 2 In at 2.72 Å (115° apart) and 3 Ba (1 at 3.35 and 2 at 3.60 Å). Se4 has 2 In at 2.66 Å (101° apart) and 2 Ba at 3.49 and 4.18 Å.", "Formation energy: −1.321 eV per atom, from bcc Ba (space group Im-3m), tetragonal In (space group I4/mmm) and trigonal Se (space group P3_121).", "Magnetism: no moments survive from a start with parallel spins.", "Band gap (BLYP): 1.26 eV, direct, at Γ."]}, "run_times": {"this_calculation": ["The learned potential PET-MAD, first guess at the structure, which DFT may not use (72 atoms): 16 s on 4 vCPUs (Intel Xeon).", "BLYP single point, 2 runs (72 atoms): 96 s (4 k-points, spin-polarised) and 99 s (3×3×3 k-mesh) on 16 vCPUs (Intel Xeon).", "BLYP relaxation (72 atoms, 4 k-points, 7 steps): 54 s on 16 vCPUs (AMD EPYC).", "BLYP single point with band energies, 2 runs (72 atoms, 4 k-points): 33 s (bands at 7 k-points) and 2.3 min (bands at 48 k-points) on 16 vCPUs (AMD EPYC).", "Together these used 1.9 vCPU-hours."]}}